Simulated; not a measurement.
{"formula": "InAlN2", "space_group": "Pna2_1", "property": "lattice thermal conductivity", "of": {"temperature_K": 300}, "method": {"name": "the phonons' Boltzmann equation with three-phonon, four-phonon and isotope scattering, and wave-like tunnelling between branches, on forces from r²SCAN", "program": "The DFT code, phono3py 4.13 and FourPhonon 1.3, with our own scripts for the force constants", "known_error": "In our test of r²SCAN near 300 K on 44 crystals that are bonded in three dimensions, it lay typically 13% above single crystals' measured values and 50% above polycrystals', and one in ten was off by a factor of 2."}, "notes": ["In and Al are ordered here on sites with like surroundings, over which a real sample may mix them at random. The conductivity is the ordered model's. Scattering by disorder is left out, so the disordered alloy's may be several times lower, above all where it mixes unlike masses.", "The conductivity is a mean over directions, for the perfect lattice as it is at 0 K, whether or not that survives to this temperature.", "The force constants were fitted to the forces in 86 randomly displaced supercells, with Born charges found by perturbation theory with r²SCAN.", "The strongest bonds set the cubic forces' share, which says little of a loosely held atom.", "The carriers' medians are weighted by the heat that each mode carries, and that of the free path needn't be the product of the other two. These medians follow whichever modes still carry the heat, so more scattering can raise them.", "Branches are counted from the lowest at each wavevector.", "The phonons' mesh has 441 wavevectors, and a listed mode's share of the heat is that of all its equivalent wavevectors together. The modes nearest Γ also stand for the longer waves that the mesh misses, so their shares, and those of the lowest frequencies, depend on the mesh.", "The grains' walls are taken to scatter every phonon.", "Wavevectors q are in the reciprocal axes of the conventional cell.", "The remaining notes are on the crystal's structure and ground state.", "The gap in r²SCAN is typically 20 to 30% too narrow, by our tests."], "values": {"conductivity_W_per_m_K": 52, "conductivity_by_axis_W_per_m_K": {"a": 50, "b": 54, "c": 53}, "isotopically_pure_conductivity_W_per_m_K": 52, "conductivity_in_100_nm_grains_W_per_m_K": 12, "lattice_thermal_diffusivity_mm2_per_s": 23, "isochoric_heat_capacity_MJ_per_m3_K": 2.25, "heat_carriers": {"median_free_path_nm": 600, "median_speed_km_per_s": 3.7, "median_lifetime_ps": 150, "percent_of_heat_capacity_that_carries_half_the_heat": 0.54}, "frequency_below_which_heat_is_carried_cm-1": {"50%": 68, "90%": 116}, "percent_of_heat_by_frequency_cm-1": {"0 to 60": 42, "60 to 80": 27, "80 to 100": 16, "100 to 120": 5, "120 to 140": 3, "140 to 160": 2, "160 to 180": 1, "over 180": 4}, "percent_of_heat_by_branch": {"1": 32, "2": 27, "3": 28, "4": 2, "5": 2, "6": 1, "7 to 48": 8}, "modes_that_carry_the_most_heat": [{"branch": 3, "at": "q = (0, 1/7, 0)", "equivalent_wavevectors": 2, "frequency_cm-1": 51, "speed_km_per_s": 6.9, "lifetime_ps": 320, "percent_of_heat": 4.7}, {"branch": 3, "at": "q = (0, 1/7, 1/9)", "equivalent_wavevectors": 4, "frequency_cm-1": 70, "speed_km_per_s": 6.6, "lifetime_ps": 180, "percent_of_heat": 4.1}, {"branch": 3, "at": "q = (1/7, 0, 1/9)", "equivalent_wavevectors": 4, "frequency_cm-1": 75, "speed_km_per_s": 6.4, "lifetime_ps": 150, "percent_of_heat": 3.7}, {"branch": 3, "at": "q = (1/7, 1/7, 1/9)", "equivalent_wavevectors": 8, "frequency_cm-1": 89, "speed_km_per_s": 6.0, "lifetime_ps": 100, "percent_of_heat": 3.6}, {"branch": 3, "at": "q = (1/7, 1/7, 0)", "equivalent_wavevectors": 4, "frequency_cm-1": 78, "speed_km_per_s": 6.3, "lifetime_ps": 160, "percent_of_heat": 3.5}, {"branch": 3, "at": "q = (1/7, 0, 0)", "equivalent_wavevectors": 2, "frequency_cm-1": 60, "speed_km_per_s": 6.8, "lifetime_ps": 190, "percent_of_heat": 3.3}, {"branch": 1, "at": "q = (1/7, 1/7, 1/9)", "equivalent_wavevectors": 8, "frequency_cm-1": 49, "speed_km_per_s": 3.6, "lifetime_ps": 200, "percent_of_heat": 2.6}, {"branch": 2, "at": "q = (0, 1/7, 1/9)", "equivalent_wavevectors": 4, "frequency_cm-1": 42, "speed_km_per_s": 4.3, "lifetime_ps": 240, "percent_of_heat": 2.3}], "heat_capacity_weighted_anharmonic_linewidth_percent_of_frequency": 0.41, "cubic_forces_at_classical_thermal_displacements_percent_of_harmonic": 14, "four_phonon_percent_of_heat_carrying_phonons_scattering": 3, "tunnelling_percent_of_conductivity": 0}, "structure": {"cell": {"a": 5.714, "b": 6.646, "c": 5.359}, "sites": [["In", "4a", 0.0908, 0.1235, 0], ["Al", "4a", 0.0761, 0.6256, 0.0028], ["N", "4a", 0.0596, 0.6032, 0.3545], ["N", "4a", 0.1042, 0.147, 0.4061]], "relaxed_in": "r²SCAN", "starting_structure": "a calculated one from the Materials Project"}, "ground_state": {"method": "r²SCAN", "program": "dft", "energy_above_hull_meV_per_atom": 14, "magnetic_order": "none"}, "notes_on_the_results": {"notes": ["The conductivity would be 3% higher without four-phonon scattering, and unchanged in the relaxation-time approximation.", "Our own correction for the longest sound waves, which phono3py's mesh samples poorly, gives 19% of the conductivity.", "A separate calculation of its harmonic spectrum, by frozen waves, found no imaginary mode at its own wavevectors."]}, "run_times": {"this_property": ["Drawing of randomly displaced supercells: 2 s on 4 vCPUs (AMD EPYC).", "r²SCAN single point, 58 runs: from 6 s (80 atoms, 4 k-points) to 13 s (80 atoms, 2×2×2 k-mesh) on 16 vCPUs (AMD EPYC), summing to 8.2 min.", "r²SCAN single point, 32 runs: from 10 s (48 atoms, 6 k-points) to 18 s (80 atoms, 3 k-points) on 4 vCPUs (AMD EPYC), summing to 7.7 min.", "r²SCAN DFPT permittivity and Born charges with their ground state (16 atoms, 72 k-points, further k-points of its own for the field's response): 30 s on 16 vCPUs (AMD EPYC).", "phono3py and FourPhonon, phonon Boltzmann transport with three-phonon scattering and randomly sampled four-phonon processes, after a fit of force constants to given forces (16 atoms, 441 three-phonon q-points): 4.5 min on 16 vCPUs (AMD EPYC).", "Together these used 4.0 vCPU-hours."]}}